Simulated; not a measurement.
{"material": "amorphous SiO₂/largely crystalline HfO₂ with an oxide layer of 75% Zr and 25% Ti", "family": "dipole layers between amorphous silica and largely crystalline hafnia", "design": {"dopant": "Zr", "codopant": "Ti", "share": 25}, "added_cations_1e14_per_cm2": {"Ti": 1.81, "Zr": 5.44}, "method": "Learned potentials made this structure. NEP89 quenched the two films, and PET-MAD relaxed them, and then, with every mass set to 25 u, melted the middle of the stack at 5000 K, held it at 3200 K for 4.5 ps, cooled it to 1400 K in 9 ps and then to 100 K, and relaxed it. r²SCAN at 500 eV (PAW, Γ point, dipole correction) then relaxed it for up to 12 steps, towards 0.12 eV/Å. Atoms tagged 0 stayed where the potentials put them, and those tagged 2 moved as one body. The undoped stacks' and crystalline oxides' values were calculated beforehand in the DFT code, with the same PAW files. A threshold shift is the vacuum step of a blank, which is the same stack with a layer of HfO₂, less this stack's.", "check_against_measurements": "This method missed its check: for six elements, differences between mean shifts were 0.32 V off, where 0.25 was allowed and predicting no change gives 0.44. That supports a large change's direction, and not its size. The other quantities are unchecked. Measured with Ti alone, in other stacks: about +0.25 V for 1 nm of its oxide (Maeng et al., Applied Physics Letters 96, 082905, 2010). No measured shift was compared for Zr.", "limits": "There is no silicon channel, gate metal or fixed charge, and the layer was put at the interface by hand. The potentials have no explicit long-range electrostatics. PET-MAD's energies favour large dipoles more than r²SCAN's do, so it probably exaggerates differences between layers. The slab's free faces can set its gap. The melt's height is fixed by an assumed volume for each oxide, which the added thickness mostly repeats.", "note": "This is one small glass. Its step scatters from glass to glass by 0.6 to 1.2 V, depending on the layer, so only the mean of many is a prediction. A state's shares are as the DFT code divides it among the atoms, and another division would give other shares.", "zero_of_the_shifts": "The blank only adds HfO₂ to HfO₂, which should shift nothing, yet its vacuum step lies 0.26 ± 0.05 V from that of the stack with no layer, for an unknown cause. So the zero of these shifts is unsure by about that much, and those from the blank were mostly more negative than the measured ones. This layer's mean shift is negative from the blank and positive from the stack with no layer, so the calculation doesn't show which way it moves a threshold.", "threshold_shift_of_all_cells_V": {"mean": -0.047, "standard_error": 0.061, "cells": 127, "mean_from_the_stack_with_no_layer": 0.218}, "left_out_of_the_mean_because": "the gap was under 0.2 eV", "r2SCAN": {"vacuum_step_hafnia_less_silica_eV": -3.547, "slab_gap_eV": 0.033, "highest_filled_state_shares": {"Si": 0.04, "O": 0.96, "Hf": 0.0, "Zr": 0.0, "Ti": 0.0}, "lowest_empty_state_shares": {"Si": 0.01, "O": 0.19, "Hf": 0.01, "Zr": 0.04, "Ti": 0.75}, "threshold_shift_V": 2.007, "largest_force_left_eV_per_angstrom": 0.076, "dopants": {"Ti": {"effective_coordination_number": 4.22, "oxygen_bond_angstrom": 1.88, "share_of_its_oxygens_on_Si": 0.22, "share_of_its_oxygens_on_Hf": 0.44}, "Zr": {"effective_coordination_number": 5.59, "oxygen_bond_angstrom": 2.106, "share_of_its_oxygens_on_Si": 0.32, "share_of_its_oxygens_on_Hf": 0.61}}, "Si_O_Si_bridges": 41, "oxygens_on_one_Si": 14, "O_O_bonds": 0}, "structure_from_the_learned_potentials": {"cell_angstrom": [10.5, 10.5, 30.0], "elements": "Si O Si O O O O Si Si Si O Si Si O O O O O Si O O O Si Si O O Si O O Si Si O Si O O O O O Si O O Si O O O O O Si Si O O O O Si Si O O O O O O Si Si O O O O Si O Si O O O Hf Hf O Hf Hf O Hf Hf O O O O O O O O O Hf Hf Hf O O O O O O O Hf Hf Hf Hf O O O O Hf O O O Hf O O Hf O O O O O Hf O O O O O Hf O O O O Hf O Hf Hf Hf Hf O O O O O Hf O Zr O Ti O Ti O O Zr O O Zr Zr Zr O O O O O O O Zr O O", "tags": "111110010000110110011101010101100001001110000101001011000001110010111011222111211211211111222111121211121212111112122212112122121112111112111221111111111111111111111111", "positions_angstrom": [[6.332, 6.916, 9.846], [3.178, 5.658, 14.386], [2.911, 4.865, 15.779], [4.602, 9.969, 11.068], [7.137, 0.326, 10.11], [4.228, 0.771, 6.315], [3.615, 0.023, 8.67], [0.709, 5.526, 10.036], [8.544, 1.323, 6.431], [1.654, 8.799, 6.935], [7.317, 7.693, 6.412], [6.32, 3.353, 6.467], [7.42, 7.626, 12.44], [5.511, 3.303, 12.932], [10.498, 6.438, 8.856], [7.146, 6.608, 11.234], [10.202, 5.245, 11.282], [3.289, 8.769, 6.766], [4.272, 9.977, 7.285], [6.277, 8.504, 9.76], [4.571, 7.929, 13.977], [8.908, 8.093, 12.858], [1.027, 1.058, 6.146], [4.136, 3.271, 12.068], [3.034, 5.487, 8.332], [4.08, 1.883, 11.278], [7.544, 6.204, 7.055], [10.317, 0.034, 12.709], [8.376, 9.32, 8.295], [6.15, 9.733, 10.766], [1.602, 3.056, 14.063], [3.107, 3.1, 7.441], [0.102, 6.146, 7.277], [7.594, 2.522, 5.882], [7.888, 10.376, 6.015], [0.934, 1.658, 14.32], [9.104, 5.886, 6.748], [1.35, 9.315, 8.477], [3.362, 0.46, 11.396], [9.614, 0.473, 10.365], [2.175, 3.404, 15.612], [2.081, 4.222, 7.976], [1.308, 1.248, 7.752], [0.946, 4.78, 6.969], [2.177, 1.953, 5.368], [2.892, 3.165, 13.13], [8.712, 1.345, 8.076], [9.512, 1.167, 11.835], [7.343, 9.203, 7.015], [6.665, 4.953, 6.475], [8.5, 2.123, 15.475], [1.139, 9.95, 5.888], [8.118, 1.177, 12.765], [3.462, 5.632, 9.942], [8.544, 0.18, 9.199], [5.803, 9.532, 7.407], [6.145, 2.661, 7.946], [0.892, 7.412, 6.627], [7.179, 6.339, 8.634], [8.5, 4.429, 13.234], [1.221, 4.073, 9.396], [9.923, 4.165, 12.449], [2.012, 0.276, 8.863], [4.918, 3.121, 5.63], [3.756, 1.794, 17.72], [10.025, 1.533, 5.786], [2.006, 0.558, 10.449], [3.331, 7.254, 14.687], [3.89, 4.414, 10.948], [3.613, 2.255, 6.141], [4.787, 6.52, 9.922], [2.492, 0.061, 15.838], [2.067, 9.652, 22.783], [9.073, 7.981, 23.913], [0.334, 5.544, 22.305], [9.122, 1.753, 19.68], [9.079, 2.641, 21.681], [2.355, 8.758, 16.949], [9.083, 4.555, 22.81], [5.716, 2.892, 17.811], [5.526, 8.136, 20.324], [7.324, 6.736, 24.041], [3.782, 1.131, 21.47], [7.315, 1.089, 21.48], [5.572, 1.588, 23.487], [10.099, 9.47, 15.105], [7.454, 6.292, 20.301], [2.772, 0.001, 12.823], [0.488, 8.011, 17.239], [7.108, 7.022, 16.576], [3.814, 0.253, 23.32], [7.316, 0.252, 23.332], [5.571, 7.989, 23.906], [3.802, 6.407, 20.439], [3.811, 3.655, 21.3], [9.061, 9.711, 18.808], [5.342, 10.36, 14.701], [3.826, 9.175, 24.623], [5.465, 2.022, 19.685], [9.074, 1.585, 23.503], [0.262, 0.373, 19.49], [1.802, 2.797, 17.877], [3.868, 0.524, 19.509], [3.834, 5.547, 22.303], [4.575, 9.634, 16.979], [2.073, 1.589, 23.485], [5.488, 7.2, 18.578], [2.062, 7.082, 22.106], [7.115, 5.865, 18.323], [2.134, 9.924, 18.733], [10.48, 3.989, 17.69], [7.347, 3.635, 21.272], [2.066, 2.689, 21.711], [5.584, 4.561, 22.8], [2.396, 7.304, 18.544], [0.313, 0.251, 23.33], [5.564, 7.081, 22.101], [3.824, 6.734, 24.044], [7.425, 8.896, 20.569], [0.319, 9.171, 24.632], [7.208, 1.405, 17.839], [7.435, 0.329, 19.563], [7.313, 9.174, 24.632], [5.529, 2.202, 15.808], [2.083, 4.559, 22.802], [0.324, 6.73, 24.05], [0.311, 3.648, 21.27], [7.339, 5.545, 22.303], [1.968, 1.873, 19.69], [0.322, 1.4, 17.653], [9.997, 2.692, 11.763], [5.573, 9.654, 22.771], [1.344, 10.227, 14.124], [0.32, 9.008, 20.497], [0.604, 5.891, 18.164], [9.114, 7.856, 20.148], [5.573, 2.702, 21.687], [2.07, 7.984, 23.912], [0.372, 6.366, 20.232], [2.22, 4.551, 18.836], [0.323, 1.061, 21.48], [9.077, 7.078, 22.105], [9.067, 9.648, 22.786], [2.101, 8.056, 20.357], [2.078, 6.249, 10.589], [5.719, 8.46, 15.572], [3.866, 7.326, 16.309], [4.344, 0.618, 15.928], [6.785, 9.147, 12.222], [7.966, 5.666, 14.589], [5.483, 4.644, 18.865], [6.876, 6.938, 13.824], [8.973, 2.45, 17.346], [9.072, 6.778, 18.324], [2.034, 8.221, 14.799], [3.864, 5.814, 18.398], [8.6, 9.874, 13.783], [6.882, 2.72, 14.306], [3.748, 9.118, 20.617], [0.557, 4.204, 13.615], [9.407, 6.388, 15.432], [7.63, 3.969, 17.791], [4.168, 4.518, 16.74], [1.857, 5.767, 16.58], [6.898, 4.454, 15.295], [9.11, 8.06, 16.439], [5.604, 9.996, 19.31], [7.631, 9.256, 15.474]]}, "structure_after_r2SCAN": {"cell_angstrom": [10.5, 10.5, 30.0], "elements": "Si O Si O O O O Si Si Si O Si Si O O O O O Si O O O Si Si O O Si O O Si Si O Si O O O O O Si O O Si O O O O O Si Si O O O O Si Si O O O O O O Si Si O O O O Si O Si O O O Hf Hf O Hf Hf O Hf Hf O O O O O O O O O Hf Hf Hf O O O O O O O Hf Hf Hf Hf O O O O Hf O O O Hf O O Hf O O O O O Hf O O O O O Hf O O O O Hf O Hf Hf Hf Hf O O O O O Hf O Zr O Ti O Ti O O Zr O O Zr Zr Zr O O O O O O O Zr O O", "tags": "111110010000110110011101010101100001001110000101001011000001110010111011222111211211211111222111121211121212111112122212112122121112111112111221111111111111111111111111", "positions_angstrom": [[6.334, 6.912, 9.836], [3.406, 5.82, 14.242], [3.133, 5.03, 15.624], [4.679, 9.954, 11.043], [7.174, 0.357, 10.132], [4.228, 0.771, 6.315], [3.615, 0.023, 8.67], [0.73, 5.551, 10.024], [8.544, 1.323, 6.431], [1.654, 8.799, 6.935], [7.317, 7.693, 6.412], [6.32, 3.353, 6.467], [7.534, 7.603, 12.366], [5.726, 3.347, 12.799], [10.498, 6.438, 8.856], [7.097, 6.55, 11.252], [10.198, 5.34, 11.264], [3.289, 8.769, 6.766], [4.272, 9.977, 7.285], [6.384, 8.499, 9.78], [4.788, 8.087, 13.814], [9.066, 8.052, 12.646], [1.027, 1.058, 6.146], [4.327, 3.305, 11.964], [3.034, 5.487, 8.332], [4.232, 1.915, 11.181], [7.544, 6.204, 7.055], [10.503, 0.14, 12.619], [8.376, 9.32, 8.295], [6.225, 9.73, 10.762], [1.787, 3.193, 13.953], [3.107, 3.1, 7.441], [0.102, 6.146, 7.277], [7.594, 2.522, 5.882], [7.888, 10.376, 6.015], [1.099, 1.807, 14.226], [9.104, 5.886, 6.748], [1.35, 9.315, 8.477], [3.481, 0.51, 11.298], [9.651, 0.508, 10.337], [2.339, 3.602, 15.492], [2.081, 4.222, 7.976], [1.308, 1.248, 7.752], [0.946, 4.78, 6.969], [2.177, 1.953, 5.368], [3.119, 3.233, 13.081], [8.712, 1.345, 8.076], [9.639, 1.26, 11.77], [7.343, 9.203, 7.015], [6.665, 4.953, 6.475], [8.835, 2.528, 15.393], [1.139, 9.95, 5.888], [8.278, 1.219, 12.755], [3.491, 5.662, 9.912], [8.544, 0.18, 9.199], [5.803, 9.532, 7.407], [6.145, 2.661, 7.946], [0.892, 7.412, 6.627], [7.179, 6.339, 8.634], [8.619, 4.51, 13.305], [1.231, 4.088, 9.41], [10.002, 4.266, 12.443], [2.012, 0.276, 8.863], [4.918, 3.121, 5.63], [4.122, 2.012, 17.594], [10.025, 1.533, 5.786], [2.065, 0.608, 10.445], [3.581, 7.407, 14.567], [4.001, 4.452, 10.884], [3.613, 2.255, 6.141], [4.764, 6.624, 9.894], [2.738, 0.286, 15.735], [2.467, 10.027, 22.64], [9.473, 8.355, 23.771], [0.734, 5.919, 22.162], [9.5, 2.103, 19.564], [9.478, 3.005, 21.535], [2.701, 9.005, 16.824], [9.483, 4.929, 22.668], [6.109, 3.147, 17.557], [5.91, 8.436, 20.136], [7.724, 7.11, 23.899], [4.202, 1.488, 21.333], [7.693, 1.452, 21.344], [5.972, 1.963, 23.345], [10.346, 9.499, 14.907], [7.789, 6.641, 20.195], [2.956, 0.113, 12.771], [0.815, 8.254, 17.16], [7.455, 7.046, 16.384], [4.214, 0.628, 23.178], [7.716, 0.627, 23.189], [5.971, 8.364, 23.764], [4.23, 6.747, 20.273], [4.217, 4.018, 21.172], [9.454, 10.078, 18.742], [5.615, 10.471, 14.556], [4.226, 9.55, 24.481], [5.879, 2.345, 19.519], [9.474, 1.959, 23.361], [0.649, 0.713, 19.373], [2.219, 3.141, 17.781], [4.263, 0.841, 19.378], [4.234, 5.922, 22.161], [4.816, 9.779, 16.82], [2.473, 1.963, 23.343], [5.886, 7.493, 18.389], [2.462, 7.456, 21.964], [7.479, 6.107, 18.235], [2.496, 10.206, 18.652], [10.864, 4.292, 17.647], [7.746, 4.002, 21.13], [2.471, 3.058, 21.572], [5.984, 4.936, 22.658], [2.78, 7.593, 18.404], [0.713, 0.625, 23.188], [5.964, 7.456, 21.958], [4.224, 7.108, 23.902], [7.793, 9.237, 20.433], [0.719, 9.545, 24.489], [7.61, 1.69, 17.682], [7.794, 0.68, 19.431], [7.713, 9.548, 24.489], [5.842, 2.291, 15.661], [2.483, 4.933, 22.659], [0.724, 7.104, 23.908], [0.71, 4.012, 21.142], [7.739, 5.92, 22.16], [2.382, 2.21, 19.585], [0.744, 1.729, 17.555], [10.076, 2.794, 11.744], [5.973, 10.028, 22.629], [1.538, 10.396, 14.046], [0.708, 9.346, 20.399], [0.957, 6.183, 18.075], [9.497, 8.232, 20.007], [5.974, 3.057, 21.531], [2.47, 8.359, 23.769], [0.752, 6.716, 20.119], [2.599, 4.891, 18.777], [0.717, 1.427, 21.348], [9.477, 7.452, 21.963], [9.467, 10.023, 22.643], [2.494, 8.408, 20.193], [2.109, 6.245, 10.594], [5.984, 8.611, 15.365], [4.206, 7.451, 16.165], [4.622, 0.788, 15.77], [6.926, 9.153, 12.202], [8.087, 5.818, 14.777], [5.822, 4.916, 18.615], [7.064, 7.069, 13.843], [9.383, 2.76, 17.227], [9.398, 7.084, 18.232], [2.319, 8.402, 14.762], [4.222, 6.1, 18.188], [8.81, 9.828, 13.567], [7.187, 2.905, 14.132], [4.152, 9.447, 20.495], [0.745, 4.333, 13.491], [9.734, 6.49, 15.36], [8.039, 4.25, 17.704], [4.336, 4.616, 16.628], [2.165, 5.985, 16.471], [6.945, 4.543, 15.303], [9.46, 8.182, 16.269], [5.985, 10.303, 19.125], [7.915, 9.361, 15.346]]}, "run_times": ["melt and quench of 2 cells with the learned potential PET-MAD, 64 runs (168 atoms): 2,771 to 4,837 s each on 4 vCPUs (AMD EPYC, Intel Xeon).", "r²SCAN relaxation, 128 runs (168 atoms): 106 to 725 s each on 16 vCPUs (AMD EPYC, Intel Xeon).", "HSE06 single point, 4 runs (168 atoms): 511 to 561 s each on 16 vCPUs (AMD EPYC)."]}